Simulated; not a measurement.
{"series": "A free film of a compound in the phase non-polar orthorhombic (Pbcn) with (100) faces, 6 layers of cations thick, at its crystal's own lattice, bare", "what_changes": "the compound", "about": "These values are gathered from the members' own records, and the series may have further members that aren't given here. A pair of members is compared in the methods that have both. The methods disagree on it if two put it in opposite orders, each by more than any stated margin, and it's otherwise too close to tell if one is within that margin. Signs are counted likewise. A percentage is null where the mean size is within the margin. Agreement between methods doesn't show that they're right.", "quantities": [{"quantity": "the mean surface energy of its two faces, in J/m²", "methods_and_checks": ["Single points, in VASP unless another code is named, on r²SCAN+rVV10 structures that the learned potential PET-MAD searched, at 0 K with static nuclei. One-shot HSE06 is HSE06's energy and levels on r²SCAN+rVV10's orbitals, without self-consistency. r²SCAN+rVV10's bare surface energies, as means over Wulff shapes, against 17 measured on oxides, nearly all by calorimetry on powders: 28% off on average (our mark is 25%), and 7 are too large in size; the changes between them are 79% off (mark 50%), and 37 of 49 go the right way. This missed our marks. The measurements disagree too: monoclinic ZrO2 has 3.45 J/m² by its heat of solution (Radha et al., 2009), and 1.93 by that of adsorbing water (Drazin and Castro, 2015). r²SCAN+rVV10's shifts of the outer atoms, against 18 from diffraction on TiO2, Al2O3, MgO and ZnO: 64% off on average (our mark is 40%), and 12 are too large in size; 16 of 18 have the right sign. This missed our marks. A search with twice the effort, from another seed, found a lower form, by over 0.02 J/m², in 0 of 40 bare films that keep their phase. The largest gain was 0.00 J/m², or 0% of their mean surface energy. The records give the forms so found, but a film with no such start may have missed as much."], "members": [{"member": "HfO2", "note": "A film that we count as having left this phase is 0.37 J/m² lower in r²SCAN+rVV10. Any faces with which it leaves its phase are passed over, so its faces needn't be those that it has at other thicknesses.", "r²SCAN+rVV10": 2.347, "r²SCAN": 2.116, "PBEsol": 1.931, "LDA": 2.125, "one-shot HSE06": 1.948, "HSE06": 1.94}, {"member": "ZrO2", "note": "A film that we count as having left this phase is 0.59 J/m² lower in r²SCAN+rVV10. ZrO2's free Pbcn crystal isn't quite a minimum in r²SCAN+rVV10. Any faces with which it leaves its phase are passed over, so its faces needn't be those that it has at other thicknesses.", "r²SCAN+rVV10": 2.263, "r²SCAN": 2.05, "PBEsol": 1.889, "LDA": 2.134, "one-shot HSE06": 2.014, "HSE06": 2.002}, {"member": "Hf0.5Zr0.5O2", "note": "A film that we count as having left this phase is 0.41 J/m² lower in r²SCAN+rVV10. Any faces with which it leaves its phase are passed over, so its faces needn't be those that it has at other thicknesses.", "r²SCAN+rVV10": 2.258, "r²SCAN": 2.035, "PBEsol": 1.859, "LDA": 2.059, "one-shot HSE06": 1.886, "HSE06": 1.88}], "agreement": {"margin": 0.02, "all methods": {"on_each_member's_sign": {"agree": 3, "disagree": 0}, "on_each_pair's_order": {"agree": 1, "disagree": 1, "too_close_to_tell": 1}}, "r²SCAN against r²SCAN+rVV10": {"on_each_member's_sign": {"agree": 3, "disagree": 0}, "on_each_pair's_order": {"agree": 2, "disagree": 0, "too_close_to_tell": 1}, "mean_difference": -0.222, "mean_absolute_difference_as_percent_of_the_mean_size": 9.7, "mean_absolute_difference_in_changes_between_members_as_percent_of_their_mean_size": 20.2}, "PBEsol against r²SCAN+rVV10": {"on_each_member's_sign": {"agree": 3, "disagree": 0}, "on_each_pair's_order": {"agree": 2, "disagree": 0, "too_close_to_tell": 1}, "mean_difference": -0.396, "mean_absolute_difference_as_percent_of_the_mean_size": 17.3, "mean_absolute_difference_in_changes_between_members_as_percent_of_their_mean_size": 47.2}, "LDA against r²SCAN+rVV10": {"on_each_member's_sign": {"agree": 3, "disagree": 0}, "on_each_pair's_order": {"agree": 1, "disagree": 0, "too_close_to_tell": 2}, "mean_difference": -0.183, "mean_absolute_difference_as_percent_of_the_mean_size": 8.0, "mean_absolute_difference_in_changes_between_members_as_percent_of_their_mean_size": 104.5}, "one-shot HSE06 against r²SCAN+rVV10": {"on_each_member's_sign": {"agree": 3, "disagree": 0}, "on_each_pair's_order": {"agree": 1, "disagree": 1, "too_close_to_tell": 1}, "mean_difference": -0.34, "mean_absolute_difference_as_percent_of_the_mean_size": 14.9, "mean_absolute_difference_in_changes_between_members_as_percent_of_their_mean_size": 168.5}, "HSE06 against r²SCAN+rVV10": {"on_each_member's_sign": {"agree": 3, "disagree": 0}, "on_each_pair's_order": {"agree": 1, "disagree": 1, "too_close_to_tell": 1}, "mean_difference": -0.349, "mean_absolute_difference_as_percent_of_the_mean_size": 15.2, "mean_absolute_difference_in_changes_between_members_as_percent_of_their_mean_size": 164.0}}}, {"quantity": "the film's energy over the compound's usual crystal, in meV per cation", "methods_and_checks": ["Single points, in VASP unless another code is named, on r²SCAN+rVV10 structures that the learned potential PET-MAD searched, at 0 K with static nuclei. One-shot HSE06 is HSE06's energy and levels on r²SCAN+rVV10's orbitals, without self-consistency. r²SCAN+rVV10's bare surface energies, as means over Wulff shapes, against 17 measured on oxides, nearly all by calorimetry on powders: 28% off on average (our mark is 25%), and 7 are too large in size; the changes between them are 79% off (mark 50%), and 37 of 49 go the right way. This missed our marks. The measurements disagree too: monoclinic ZrO2 has 3.45 J/m² by its heat of solution (Radha et al., 2009), and 1.93 by that of adsorbing water (Drazin and Castro, 2015). r²SCAN+rVV10's shifts of the outer atoms, against 18 from diffraction on TiO2, Al2O3, MgO and ZnO: 64% off on average (our mark is 40%), and 12 are too large in size; 16 of 18 have the right sign. This missed our marks. A search with twice the effort, from another seed, found a lower form, by over 0.02 J/m², in 0 of 40 bare films that keep their phase. The largest gain was 0.00 J/m², or 0% of their mean surface energy. The records give the forms so found, but a film with no such start may have missed as much."], "members": [{"member": "HfO2", "note": "A film that we count as having left this phase is 0.37 J/m² lower in r²SCAN+rVV10. Any faces with which it leaves its phase are passed over, so its faces needn't be those that it has at other thicknesses.", "r²SCAN+rVV10": 845.7, "r²SCAN": 746.6, "PBEsol": 729.8, "LDA": 841.7, "one-shot HSE06": 667.6, "HSE06": 665.2}, {"member": "ZrO2", "note": "A film that we count as having left this phase is 0.59 J/m² lower in r²SCAN+rVV10. ZrO2's free Pbcn crystal isn't quite a minimum in r²SCAN+rVV10. Any faces with which it leaves its phase are passed over, so its faces needn't be those that it has at other thicknesses.", "r²SCAN+rVV10": 827.7, "r²SCAN": 746.7, "PBEsol": 731.5, "LDA": 844.3, "one-shot HSE06": 718.2, "HSE06": 718.1}, {"member": "Hf0.5Zr0.5O2", "note": "A film that we count as having left this phase is 0.41 J/m² lower in r²SCAN+rVV10. Any faces with which it leaves its phase are passed over, so its faces needn't be those that it has at other thicknesses.", "r²SCAN+rVV10": 828.5, "r²SCAN": 735.3, "PBEsol": 719.6, "LDA": 829.6, "one-shot HSE06": 664.2, "HSE06": 664.3}], "agreement": {"margin": 3.0, "all methods": {"on_each_member's_sign": {"agree": 3, "disagree": 0}, "on_each_pair's_order": {"agree": 0, "disagree": 1, "too_close_to_tell": 2}}, "r²SCAN against r²SCAN+rVV10": {"on_each_member's_sign": {"agree": 3, "disagree": 0}, "on_each_pair's_order": {"agree": 1, "disagree": 0, "too_close_to_tell": 2}, "mean_difference": -91.1, "mean_absolute_difference_as_percent_of_the_mean_size": 10.9, "mean_absolute_difference_in_changes_between_members_as_percent_of_their_mean_size": 100.6}, "PBEsol against r²SCAN+rVV10": {"on_each_member's_sign": {"agree": 3, "disagree": 0}, "on_each_pair's_order": {"agree": 1, "disagree": 0, "too_close_to_tell": 2}, "mean_difference": -107.0, "mean_absolute_difference_as_percent_of_the_mean_size": 12.8, "mean_absolute_difference_in_changes_between_members_as_percent_of_their_mean_size": 109.4}, "LDA against r²SCAN+rVV10": {"on_each_member's_sign": {"agree": 3, "disagree": 0}, "on_each_pair's_order": {"agree": 1, "disagree": 0, "too_close_to_tell": 2}, "mean_difference": 4.57, "mean_absolute_difference_as_percent_of_the_mean_size": 0.9, "mean_absolute_difference_in_changes_between_members_as_percent_of_their_mean_size": 114.4}, "one-shot HSE06 against r²SCAN+rVV10": {"on_each_member's_sign": {"agree": 3, "disagree": 0}, "on_each_pair's_order": {"agree": 1, "disagree": 1, "too_close_to_tell": 1}, "mean_difference": -151.0, "mean_absolute_difference_as_percent_of_the_mean_size": 18.1, "mean_absolute_difference_in_changes_between_members_as_percent_of_their_mean_size": 381.1}, "HSE06 against r²SCAN+rVV10": {"on_each_member's_sign": {"agree": 3, "disagree": 0}, "on_each_pair's_order": {"agree": 0, "disagree": 1, "too_close_to_tell": 2}, "mean_difference": -151.0, "mean_absolute_difference_as_percent_of_the_mean_size": 18.2, "mean_absolute_difference_in_changes_between_members_as_percent_of_their_mean_size": 393.9}}}, {"quantity": "the film's gap, in eV", "methods_and_checks": ["Single points, in VASP unless another code is named, on r²SCAN+rVV10 structures that the learned potential PET-MAD searched, at 0 K with static nuclei. One-shot HSE06 is HSE06's energy and levels on r²SCAN+rVV10's orbitals, without self-consistency. The crystals' ionisation energies in HSE06, one-shot or self-consistent, against 9 from photoemission on oxides and GaN: 7% off on average (our mark is 10%), and 3 are too large in size; the changes between them are 71% off (mark 50%), and 24 of 27 go the right way. This missed our marks. A search with twice the effort, from another seed, found a lower form, by over 0.02 J/m², in 0 of 40 bare films that keep their phase. The largest gain was 0.00 J/m², or 0% of their mean surface energy. The records give the forms so found, but a film with no such start may have missed as much. One-shot gaps are wider than self-consistent ones by 10% in TiO2, 32% in CeO2, and within 5% of them in our other compounds that had both."], "members": [{"member": "HfO2", "note": "A film that we count as having left this phase is 0.37 J/m² lower in r²SCAN+rVV10. Any faces with which it leaves its phase are passed over, so its faces needn't be those that it has at other thicknesses.", "r²SCAN+rVV10": 4.53, "one-shot HSE06": 5.62, "HSE06": 5.54}, {"member": "ZrO2", "note": "A film that we count as having left this phase is 0.59 J/m² lower in r²SCAN+rVV10. ZrO2's free Pbcn crystal isn't quite a minimum in r²SCAN+rVV10. Any faces with which it leaves its phase are passed over, so its faces needn't be those that it has at other thicknesses.", "r²SCAN+rVV10": 3.76, "one-shot HSE06": 4.95, "HSE06": 4.8}, {"member": "Hf0.5Zr0.5O2", "note": "A film that we count as having left this phase is 0.41 J/m² lower in r²SCAN+rVV10. Any faces with which it leaves its phase are passed over, so its faces needn't be those that it has at other thicknesses.", "r²SCAN+rVV10": 4.57, "one-shot HSE06": 5.66, "HSE06": 5.58}], "agreement": {"margin": 0.05, "all methods": {"on_each_member's_sign": {"agree": 3, "disagree": 0}, "on_each_pair's_order": {"agree": 2, "disagree": 0, "too_close_to_tell": 1}}, "one-shot HSE06 against r²SCAN+rVV10": {"on_each_member's_sign": {"agree": 3, "disagree": 0}, "on_each_pair's_order": {"agree": 2, "disagree": 0, "too_close_to_tell": 1}, "mean_difference": 1.12, "mean_absolute_difference_as_percent_of_the_mean_size": 26.2, "mean_absolute_difference_in_changes_between_members_as_percent_of_their_mean_size": 12.3}, "HSE06 against r²SCAN+rVV10": {"on_each_member's_sign": {"agree": 3, "disagree": 0}, "on_each_pair's_order": {"agree": 2, "disagree": 0, "too_close_to_tell": 1}, "mean_difference": 1.02, "mean_absolute_difference_as_percent_of_the_mean_size": 23.8, "mean_absolute_difference_in_changes_between_members_as_percent_of_their_mean_size": 3.7}}}, {"quantity": "the crystal's ionisation energy through the film's faces, as their mean, in eV", "methods_and_checks": ["Single points, in VASP unless another code is named, on r²SCAN+rVV10 structures that the learned potential PET-MAD searched, at 0 K with static nuclei. One-shot HSE06 is HSE06's energy and levels on r²SCAN+rVV10's orbitals, without self-consistency. The crystals' ionisation energies in HSE06, one-shot or self-consistent, against 9 from photoemission on oxides and GaN: 7% off on average (our mark is 10%), and 3 are too large in size; the changes between them are 71% off (mark 50%), and 24 of 27 go the right way. This missed our marks. A search with twice the effort, from another seed, found a lower form, by over 0.02 J/m², in 0 of 40 bare films that keep their phase. The largest gain was 0.00 J/m², or 0% of their mean surface energy. The records give the forms so found, but a film with no such start may have missed as much. One-shot gaps are wider than self-consistent ones by 10% in TiO2, 32% in CeO2, and within 5% of them in our other compounds that had both."], "members": [{"member": "HfO2", "note": "A film that we count as having left this phase is 0.37 J/m² lower in r²SCAN+rVV10. Any faces with which it leaves its phase are passed over, so its faces needn't be those that it has at other thicknesses.", "r²SCAN+rVV10": 8.13, "one-shot HSE06": 8.87, "HSE06": 8.87}, {"member": "ZrO2", "note": "A film that we count as having left this phase is 0.59 J/m² lower in r²SCAN+rVV10. ZrO2's free Pbcn crystal isn't quite a minimum in r²SCAN+rVV10. Any faces with which it leaves its phase are passed over, so its faces needn't be those that it has at other thicknesses.", "r²SCAN+rVV10": 7.89, "one-shot HSE06": 8.65, "HSE06": 8.65}, {"member": "Hf0.5Zr0.5O2", "note": "A film that we count as having left this phase is 0.41 J/m² lower in r²SCAN+rVV10. Any faces with which it leaves its phase are passed over, so its faces needn't be those that it has at other thicknesses.", "r²SCAN+rVV10": 7.93, "one-shot HSE06": 8.68, "HSE06": 8.68}], "agreement": {"margin": 0.05, "all methods": {"on_each_member's_sign": {"agree": 3, "disagree": 0}, "on_each_pair's_order": {"agree": 2, "disagree": 0, "too_close_to_tell": 1}}, "one-shot HSE06 against r²SCAN+rVV10": {"on_each_member's_sign": {"agree": 3, "disagree": 0}, "on_each_pair's_order": {"agree": 2, "disagree": 0, "too_close_to_tell": 1}, "mean_difference": 0.75, "mean_absolute_difference_as_percent_of_the_mean_size": 9.4, "mean_absolute_difference_in_changes_between_members_as_percent_of_their_mean_size": 8.3}, "HSE06 against r²SCAN+rVV10": {"on_each_member's_sign": {"agree": 3, "disagree": 0}, "on_each_pair's_order": {"agree": 2, "disagree": 0, "too_close_to_tell": 1}, "mean_difference": 0.75, "mean_absolute_difference_as_percent_of_the_mean_size": 9.4, "mean_absolute_difference_in_changes_between_members_as_percent_of_their_mean_size": 8.3}}}, {"quantity": "the mean surface stress, in N/m", "methods_and_checks": ["Single points, in VASP unless another code is named, on r²SCAN+rVV10 structures that the learned potential PET-MAD searched, at 0 K with static nuclei. One-shot HSE06 is HSE06's energy and levels on r²SCAN+rVV10's orbitals, without self-consistency. It hasn't been checked against measurements. A search with twice the effort, from another seed, found a lower form, by over 0.02 J/m², in 0 of 40 bare films that keep their phase. The largest gain was 0.00 J/m², or 0% of their mean surface energy. The records give the forms so found, but a film with no such start may have missed as much."], "members": [{"member": "HfO2", "note": "A film that we count as having left this phase is 0.37 J/m² lower in r²SCAN+rVV10. Any faces with which it leaves its phase are passed over, so its faces needn't be those that it has at other thicknesses.", "r²SCAN+rVV10": -2.36}, {"member": "ZrO2", "note": "A film that we count as having left this phase is 0.59 J/m² lower in r²SCAN+rVV10. ZrO2's free Pbcn crystal isn't quite a minimum in r²SCAN+rVV10. Any faces with which it leaves its phase are passed over, so its faces needn't be those that it has at other thicknesses.", "r²SCAN+rVV10": 5.61}, {"member": "Hf0.5Zr0.5O2", "note": "A film that we count as having left this phase is 0.41 J/m² lower in r²SCAN+rVV10. Any faces with which it leaves its phase are passed over, so its faces needn't be those that it has at other thicknesses.", "r²SCAN+rVV10": -2.08}]}]}